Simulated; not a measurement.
{"material": "amorphous Hf₆₅Ta₂₃La₁₂ oxide", "family": "amorphous high-κ oxides", "design": {"base": "Hf", "second": "La", "second_percent": 12, "third": "Ta", "third_percent": 23, "fourth": null, "fourth_percent": 0, "nitrogen": 0}, "nominal_atomic_percent": {"Hf": 21.28, "La": 3.93, "O": 67.27, "Ta": 7.53}, "method": "One cell of this glass, which learned potentials quenched from the melt and DFT then relaxed. One cell's values scatter about the glass's. Springs kept the hot anions from pairing. So fast a quench leaves more disorder than a real glass has, and the composition may really crystallise or unmix. VASP then calculated the cells in r²SCAN+rVV10 at one k-point, without spin. A cell counts as relaxed if no force is over 0.15 eV/Å. A learned potential proposes how the ions follow a strain or a field, and directions in which it slides are pinned. That can leave one cell's modulus a fifth too high. The moduli are Voigt's averages, an upper bound. Neighbours are counted within 1.32 times the cation's usual distance to its three nearest anions, and their means are over the cations. The mean bond length averages each kind of bond's median. The formation energy is from the elements' crystals and molecules, whose runs had their own cutoff and k-meshes, with no correction. The electrons' responses are plain r²SCAN's. The spectrum is of independent electrons on a finer mesh, with the empty bands raised by HSE06's shift. Tauc's line is fitted where α is 30,000 to 200,000 per cm, and no gap is given where it ends well below the cells' lowest transitions. The index is at 633 nm, from ε∞ in a finite field, with that spectrum's dispersion.", "check_against_measurements": {"summary": "Against measurements on dense films and bulk glasses of oxides and oxynitrides, this method's mean error, and its root-mean-square error in a change, were: density 1% low and 5% (45 cases); Young's modulus 18% low and 21% (29 cases); index 1% high and 3% (34 cases); dielectric constant κ 3% low and 37% (76 cases); Tauc gap 13% low and 23% (31 cases, and 1 with no value). Over amorphous materials of all sorts, they were 1% high and 2% for 50 bond lengths, and 1% high and 13% for 53 coordination numbers. No formation energy or thermal conductivity was compared.", "properties": {"density": {"bar": "met", "least_change_taken_as_resolved": "12%"}, "Young's modulus": {"bar": "missed, with an error in a change of 21% (23% among films), against a bar of 11% and 64% for predicting no change", "least_change_taken_as_resolved": "26%"}, "refractive index": {"bar": "missed, with an error in a change of 4.1% among films, against a bar of 3.5% and 19% for predicting no change", "least_change_taken_as_resolved": "7%"}, "dielectric constant κ": {"bar": "missed, with an error in a change of 37% (45% among films), against a bar of 15% and 90% for predicting no change", "least_change_taken_as_resolved": "57%"}, "Tauc gap": {"bar": "missed, with an error in a change of 23%, against a bar of 9% and 39% for predicting no change", "least_change_taken_as_resolved": "26%"}, "mean bond length": {"bar": "missed, with an error in a change of 2.7% among films, against a bar of 2% and 22% for predicting no change", "least_change_taken_as_resolved": "4%"}, "mean coordination number": {"bar": "missed, with an error in a change of 13% (15% among films), against a bar of 10% and 69% for predicting no change", "least_change_taken_as_resolved": "17%"}}}, "atoms_in_the_cell": {"Hf": 21, "La": 4, "O": 68, "Ta": 8}, "density_g_per_cm3": 8.514, "youngs_modulus_gpa": 132.661, "mean_coordination": 6.333, "mean_bond_length_angstrom": 2.135, "formation_energy_ev_per_atom": -3.551, "bulk_modulus_gpa": 125.542, "shear_modulus_gpa": 50.103, "failures": [], "structure_from_the_learned_potential": {"cubic_cell_side_angstrom": 11.068, "positions_angstrom": {"Hf": [[3.624, 9.258, 10.318], [10.806, 0.243, 3.887], [2.748, 10.815, 6.585], [0.575, 5.617, 4.316], [1.994, 2.907, 3.251], [9.388, 5.72, 9.298], [4.36, 0.717, 1.545], [9.528, 8.99, 10.443], [8.818, 7.171, 1.97], [3.117, 6.632, 1.994], [7.078, 10.523, 11.047], [4.661, 1.42, 4.556], [7.464, 1.8, 2.759], [3.192, 3.692, 6.148], [1.133, 9.493, 1.506], [6.85, 8.461, 7.943], [2.069, 5.252, 9.548], [10.156, 1.5, 0.904], [9.636, 2.979, 5.435], [0.917, 8.688, 8.662], [0.119, 5.063, 1.022]], "La": [[6.209, 5.26, 3.533], [5.969, 6.564, 10.806], [9.143, 0.706, 8.357], [3.714, 7.204, 6.994]], "O": [[0.868, 8.905, 6.693], [1.842, 0.937, 8.174], [5.136, 8.182, 9.053], [8.511, 3.87, 9.576], [5.589, 8.263, 6.253], [3.98, 7.737, 0.541], [1.733, 5.029, 2.694], [11.012, 9.328, 3.524], [8.08, 2.835, 6.798], [1.996, 6.788, 5.09], [7.282, 1.13, 9.773], [2.402, 3.219, 10.157], [9.43, 0.148, 5.482], [9.55, 5.844, 7.35], [6.852, 0.797, 4.561], [3.158, 1.702, 6.114], [9.2, 10.954, 0.031], [3.715, 3.515, 4.193], [8.216, 6.732, 3.926], [7.038, 6.274, 1.775], [0.49, 0.323, 1.888], [6.882, 9.2, 4.188], [9.953, 4.842, 5.125], [5.489, 2.233, 2.82], [10.407, 8.528, 1.121], [0.133, 3.156, 1.583], [2.898, 9.559, 8.319], [5.028, 2.045, 11.024], [7.216, 5.441, 5.978], [6.532, 0.29, 1.649], [10.715, 2.432, 7.345], [10.481, 6.083, 2.623], [1.35, 10.714, 5.098], [2.921, 10.486, 0.906], [1.801, 6.033, 0.407], [8.337, 8.337, 6.394], [7.111, 10.543, 7.112], [8.175, 3.199, 4.012], [4.334, 5.076, 1.687], [0.106, 2.183, 4.223], [2.024, 8.212, 2.8], [7.862, 9.569, 9.292], [10.83, 1.802, 10.033], [4.605, 5.029, 6.756], [4.034, 5.197, 10.024], [10.635, 7.328, 5.081], [3.022, 1.143, 3.356], [6.119, 4.218, 0.254], [1.483, 4.024, 5.116], [9.365, 5.983, 0.367], [3.064, 2.67, 1.491], [4.614, 7.32, 3.532], [6.083, 3.52, 8.697], [9.198, 0.746, 2.731], [1.537, 8.957, 10.613], [5.115, 10.462, 10.754], [5.489, 2.81, 5.863], [3.127, 8.946, 5.361], [7.572, 6.812, 8.983], [4.626, 10.775, 5.718], [10.551, 10.072, 8.975], [10.431, 7.517, 9.373], [1.944, 4.02, 7.807], [7.816, 8.607, 0.623], [0.099, 4.727, 9.915], [1.993, 6.927, 8.523], [4.676, 10.354, 3.136], [8.257, 2.485, 0.915]], "Ta": [[7.687, 10.413, 5.392], [1.018, 2.452, 8.721], [6.497, 3.907, 6.923], [7.105, 2.952, 10.333], [1.184, 8.609, 4.852], [8.919, 6.647, 5.737], [4.942, 9.026, 4.405], [4.078, 3.659, 0.233]]}}, "structure_relaxed_by_dft": {"cubic_cell_side_angstrom": 11.008, "positions_angstrom": {"Hf": [[3.617, 9.211, 10.25], [10.729, 0.222, 3.866], [2.705, 10.709, 6.519], [0.579, 5.574, 4.313], [1.945, 2.882, 3.203], [9.354, 5.65, 9.262], [4.315, 0.731, 1.515], [9.435, 8.89, 10.342], [8.77, 7.152, 1.999], [3.1, 6.607, 2.013], [7.037, 10.458, 0.024], [4.643, 1.4, 4.524], [7.429, 1.792, 2.779], [3.185, 3.643, 6.103], [1.111, 9.453, 1.464], [6.8, 8.43, 7.905], [2.05, 5.242, 9.486], [10.093, 1.48, 0.899], [9.599, 2.96, 5.441], [0.918, 8.648, 8.594], [0.12, 5.051, 1.031]], "La": [[6.128, 5.099, 3.503], [5.956, 6.553, 10.794], [9.072, 0.722, 8.32], [3.692, 7.168, 6.915]], "O": [[0.963, 9.026, 6.638], [1.819, 0.901, 8.117], [5.107, 8.125, 9.009], [8.473, 3.807, 9.498], [5.591, 8.234, 6.197], [3.969, 7.715, 0.569], [1.725, 4.999, 2.673], [10.852, 9.24, 3.505], [8.018, 2.797, 6.779], [2.021, 6.732, 5.054], [7.234, 1.112, 9.741], [2.404, 3.195, 10.083], [9.377, 0.203, 5.489], [9.563, 5.779, 7.33], [6.802, 0.779, 4.548], [3.102, 1.655, 6.033], [9.158, 10.87, 0.029], [3.687, 3.52, 4.153], [8.209, 6.723, 3.938], [7.02, 6.197, 1.811], [0.492, 0.33, 1.885], [6.883, 9.155, 4.112], [9.875, 4.83, 5.082], [5.481, 2.313, 2.82], [10.343, 8.48, 1.084], [0.144, 3.137, 1.595], [2.917, 9.491, 8.266], [5.034, 2.05, 10.936], [7.191, 5.435, 6.009], [6.469, 0.339, 1.652], [10.652, 2.437, 7.304], [10.449, 6.095, 2.629], [1.393, 10.646, 4.918], [2.877, 10.451, 0.871], [1.789, 6.028, 0.4], [8.316, 8.325, 6.37], [7.056, 10.502, 7.093], [8.1, 3.213, 4.02], [4.309, 5.061, 1.691], [0.066, 2.173, 4.177], [1.987, 8.197, 2.788], [7.783, 9.534, 9.254], [10.771, 1.777, 9.986], [4.597, 5.009, 6.701], [4.01, 5.203, 9.964], [10.624, 7.295, 5.144], [3.015, 1.15, 3.303], [6.091, 4.213, 0.293], [1.454, 3.962, 5.092], [9.312, 5.955, 0.374], [3.054, 2.651, 1.458], [4.585, 7.262, 3.512], [6.012, 3.525, 8.695], [9.127, 0.704, 2.703], [1.543, 8.899, 10.531], [5.081, 10.431, 10.709], [5.417, 2.767, 5.876], [3.128, 8.883, 5.281], [7.576, 6.806, 8.963], [4.608, 10.689, 5.67], [10.459, 9.984, 8.909], [10.418, 7.44, 9.323], [1.945, 3.991, 7.755], [7.733, 8.544, 0.642], [0.11, 4.658, 9.883], [1.956, 6.875, 8.405], [4.65, 10.32, 3.087], [8.224, 2.492, 0.927]], "Ta": [[7.666, 10.333, 5.383], [1.024, 2.434, 8.682], [6.445, 3.882, 6.922], [7.057, 2.922, 10.313], [1.164, 8.557, 4.781], [8.86, 6.589, 5.738], [4.939, 8.98, 4.354], [4.071, 3.662, 0.223]]}}, "run_times": ["melt and quench on the learned potential PET-MAD-S 1.6 (with VASP's single points, to correct its pressure), 6 runs (98 to 104 atoms): 7,939 to 8,351 s each on 4 vCPUs (AMD EPYC).", "r²SCAN+rVV10 relaxation in VASP, 6 runs (98 to 104 atoms): 588 to 3,905 s each on 16 vCPUs (AMD EPYC).", "r²SCAN response to a field in VASP, 4 runs (101 to 104 atoms): 2,505 to 4,521 s each on 16 vCPUs (AMD EPYC).", "r²SCAN+rVV10 force constants in VASP, 4 runs (101 to 104 atoms): 1,233 to 3,541 s each on 16 vCPUs (AMD EPYC).", "r²SCAN+rVV10 elastic constants in VASP, 6 runs (98 to 104 atoms): 1,085 to 4,345 s each on 16 vCPUs (AMD EPYC, Intel Xeon).", "HSE06 levels in VASP, 4 runs (101 to 104 atoms): 468 to 627 s each on 16 vCPUs (AMD EPYC).", "r²SCAN optical spectrum in VASP, 4 runs (101 to 104 atoms): 1,220 to 2,532 s each on 16 vCPUs (AMD EPYC)."]}